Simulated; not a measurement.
{"formula": "TiV2Ru", "space_group": "Immm", "property": "electric field gradients and quadrupole couplings", "method": {"name": "r²SCAN", "program": "dft", "known_error": "In our tests on 74 crystals, 83 quadrupole couplings of various elements lay typically 10% from the measured ones, and within 25% four times in five, though small ones can be far off."}, "notes": ["The gradients are for atoms at rest. Vzz is the tensor's principal value of largest size. A coupling is the size of eQVzz/h, for the isotope's tabulated quadrupole moment Q (Stone, IAEA, INDC(NDS)-0833, 2021)."], "caution": "Some of these results are doubtful; see the notes after them.", "structure": {"cell": {"a": 3.01, "b": 4.148, "c": 8.911}, "sites": [["Ti", "2a", 0, 0, 0], ["V", "4j", 0.5, 0, 0.2582], ["Ru", "2c", 0.5, 0.5, 0]], "relaxed_in": "r²SCAN", "starting_structure": "a calculated one from the Alexandria database"}, "values": {"sites": {"Ti": {"Vzz_1e21_V_per_m2": -1.46, "asymmetry": 0.95, "isotope": "49Ti", "quadrupole_coupling_size_MHz": 8.7, "highest_NQR_line_MHz": 1.68}, "V": {"Vzz_1e21_V_per_m2": -1.14, "asymmetry": 0.81, "Vzz_axis": "along a", "isotope": "51V", "quadrupole_coupling_size_MHz": 1.43, "highest_NQR_line_MHz": 0.286}, "Ru": {"Vzz_1e21_V_per_m2": -5.91, "asymmetry": 0.08, "isotope": "101Ru", "quadrupole_coupling_size_MHz": 65.7, "highest_NQR_line_MHz": 19.7}}}, "ground_state": {"method": "r²SCAN", "program": "dft", "energy_above_hull_meV_per_atom": 17, "magnetic_order": "none"}, "notes_on_the_results": {"notes": ["By Löwdin's projections, V's d orbitals hold 3.98 electrons, and dxy + dx²−y² − (dxz + dyz)/2 − dz² is −0.01, with z along the axis of Vzz. These counts move charge from anions to cations, so they compare only between sites with like neighbours, and to about 0.03 electron. A positive imbalance makes Vzz more positive, but uneven p orbitals, which aren't counted, often outweigh it.", "At Ti and Ru, a coarser mesh of k-points may change the gradient by up to a quarter, or by 0.04 × 10²¹ V/m² where it is small.", "Where the asymmetry is near 1, Vzz's sign and axis say little."]}, "run_times": {"this_property": ["r²SCAN single point with electric field gradients, 2 runs (4 atoms): 14 s (8,192 k-points) and 28 s (19,773 k-points) on 16 vCPUs (AMD EPYC).", "r²SCAN single point (4 atoms, 3,888 k-points): 33 s on 4 vCPUs (AMD EPYC).", "Together these used 13 vCPU-minutes."]}}